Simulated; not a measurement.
{"formula": "Ni7Si8", "space_group": "P2/m", "property": "surface energy and work function", "of": {"face": "(1 0 -1)", "termination": "half a plane of Ni, with Ni2Si2 at 0.81 Å beneath it as cut"}, "method": {"name": "r²SCAN on a slab", "program": "dft", "known_error": "In our r²SCAN tests, work functions were 0.2 eV too low on average and up to 0.7 (37 faces of 16 crystals), and five elements' mean surface energies within 21% of measurement; compounds' are untested."}, "notes": ["The slab has no spin, so any moment that Ni would take up at the face is left out.", "The surface stress is rough: in our test on one face of a metal, it went from 0.8 to 1.9 N/m with the mesh and the thickness.", "The cut leaves half of one plane on each side, and a face that ends in a whole plane can have very different values.", "The cut breaks 27.5 Ni–Si (2.29 to 2.60 Å), 15.0 Ni–Ni (2.35 to 2.69 Å) and 2.5 Si–Si (2.39 Å) bonds per nm², for the two new faces together.", "The slab is bare and stoichiometric. A learned potential (PET-OMat) chose its cut and starting positions, from which r²SCAN relaxed it. A reconstruction may have been missed, and no other thickness was tried."], "values": {"surface_energy_J_per_m2": 1.81, "work_function_eV": 4.43, "tensile_surface_stress_averaged_over_directions_N_per_m": 0.7, "outer_atoms_move_out_from_slab_middle_A": {"Ni": 0.03}}, "structure": {"cell": {"a": 4.695, "b": 3.648, "c": 10.921, "beta": 101.71}, "sites": [["Ni", "1a", 0, 0, 0], ["Ni", "1d", 0.5, 0, 0], ["Ni", "1f", 0, 0.5, 0.5], ["Ni", "2m", 0.3917, 0, 0.2176], ["Ni", "2n", 0.1303, 0.5, 0.2946], ["Si", "2m", 0.1374, 0, 0.8082], ["Si", "2m", 0.2593, 0, 0.4375], ["Si", "2n", 0.2716, 0.5, 0.0788], ["Si", "2n", 0.3486, 0.5, 0.6783]], "relaxed_in": "r²SCAN", "starting_structure": "a guess, made by putting other elements into another crystal's structure, and relaxing or resizing it with learned potentials", "slab": {"atoms": 90, "thickness_A": 13.7, "surface_cell": {"a": 3.65, "b": 21.95, "gamma": 90.0}}}, "ground_state": {"method": "r²SCAN", "program": "dft", "energy_above_hull_meV_per_atom": 50, "magnetic_order": "none"}, "notes_on_the_results": {"notes": ["Another cut of this face gives 1.82 J/m², as the mean of its two sides."]}, "run_times": {"this_property": ["The learned potential PET-OMat, first guess at the structure, which DFT may not use (15 atoms): 13 s on 4 vCPUs (AMD EPYC).", "The learned potential PET-OMat, screening and relaxations of candidate slabs, 3 runs (at most 112 atoms): from 1.7 min (1 face) to 4.8 min (15 faces) on 16 vCPUs (AMD EPYC), summing to 9.3 min.", "r²SCAN relaxation in a fixed cell, 6 runs (cell with vacuum): from 16 s (15 atoms, 80 k-points, 4 steps) to 4.2 min (90 atoms, 20 k-points, 9 steps) on 16 vCPUs (Intel Xeon), summing to 11 min.", "r²SCAN single point, 11 runs: from 21 s (15 atoms, 180 k-points, cell with vacuum) to 3.6 min (90 atoms, 45 k-points, cell with vacuum) on 16 vCPUs (Intel Xeon), summing to 15 min.", "Together these used 9.3 vCPU-hours.", "These runs were for 6 cuts of its faces together."]}}